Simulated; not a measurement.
{"formula": "In2SnBi", "space_group": "P4/mmm", "property": "Bader charges", "method": {"name": "r²SCAN+rVV10, with Bader's analysis of the density", "program": "our DFT code", "known_error": "In our tests on over 100 crystals, our DFT code's and VASP's mean charges of an element differed by 0.01 e in the median, and by about 0.3 e at most, in perchlorates, where our DFT code's match a calculation with all the electrons."}, "notes": ["A Bader charge is not an oxidation state: in a salt it's usually smaller, and in an alloy it also counts how the atoms share the space.", "Our own script averages the atoms' charges, and gives any maximum of the density on a bond between two like atoms of a non-metal or metalloid to those atoms.", "Electrons between the atoms, as in an electride, count as an atom's unless the density has a maximum there.", "The values leave out spin–orbit coupling."], "values": {"mean_charges_e": {"In": 0.16, "Sn": -0.08, "Bi": -0.24}, "mean_basin_volumes_Å3": {"In": 25.2, "Sn": 28.8, "Bi": 31.3}}, "structure": {"cell": {"a": 5.063, "c": 4.309}, "sites": [["In", "2e", 0, 0.5, 0.5], ["Sn", "1a", 0, 0, 0], ["Bi", "1c", 0.5, 0.5, 0]], "relaxed_in": "r²SCAN+rVV10", "starting_structure": "a calculated one from the Alexandria database"}, "ground_state": {"method": "r²SCAN+rVV10", "program": "our DFT code", "energy_above_hull_meV_per_atom": 108, "magnetic_order": "none"}, "run_times": {"this_property": ["Our DFT code, r²SCAN+rVV10 single point with Bader charges (4 atoms, 1,936 k-points): 30 s on 4 vCPUs (Intel Xeon)."]}}